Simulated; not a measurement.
{"formula": "Mg2Ru5AlP2", "space_group": "P4/mbm", "property": "relaxed structure and formation energy", "method": {"name": "r²SCAN", "program": "dft", "known_error": "On compounds other than oxides and halides in our tests, it missed measured formation enthalpies by 0.06 eV per atom and volumes by 1.6% on average. Its competing phases and elements may have used any of our builds. Put on one zero, their energies agreed within 0.13 meV per atom in nine of ten, but about one magnetic run in fifty ended in another state."}, "notes": ["A learned potential took the relaxation's first steps, and DFT finished it. No distortion of lower symmetry was looked for, except any that an order of spins or orbitals brings, so the crystal may be unstable against one.", "The hull is built from a list of measured and predicted phases of these elements, in the same method. Most of those were relaxed by a learned potential and then loosely by DFT, which in a few left the potential's cell as it was.", "In our tests the cohesive energies of 22 transition metals missed by 0.4 eV per atom on average, and a compound carries its elements' errors in proportion.", "The states at the Fermi level are averaged over about 0.1 eV.", "A label such as Ru1 counts that element's sites, in the structure's order.", "Our list of phases has no other structure of this formula, so none was compared."], "structure": {"cell": {"a": 9.661, "c": 3.049}, "sites": [["Mg", "4g", 0.1725, 0.6725, 0], ["Ru", "2c", 0, 0.5, 0.5], ["Ru", "8j", 0.0723, 0.2061, 0.5], ["Al", "2a", 0, 0, 0], ["P", "4g", 0.3691, 0.8691, 0]], "relaxed_in": "r²SCAN", "before_relaxation": {"source": "a calculated one from the Alexandria database", "space_group": "P4/mbm", "cell": {"a": 9.727, "c": 3.073}, "sites": [["Mg", "4g", 0.1723, 0.6723, 0], ["Ru", "2c", 0, 0.5, 0.5], ["Ru", "8j", 0.0725, 0.2054, 0.5], ["Al", "2a", 0, 0, 0], ["P", "4g", 0.369, 0.869, 0]]}}, "values": {"formation_energy_eV_per_atom": -0.526, "energy_above_hull_meV_per_atom": 33, "cohesive_energy_eV_per_atom": 5.05, "band_gap_eV": 0.0, "states_at_fermi_level_per_eV_per_atom": 0.56, "unenhanced_sommerfeld_coefficient_mJ_per_K2_per_mol_of_atoms": 1.31, "density_g_per_cm3": 7.5, "volume_Å3_per_atom": 14.23, "magnetic_order": "none", "dimensions_of_bonding": 3, "is_polar": false, "nearest_neighbours_Å": {"Ru–P": 2.26, "Ru–Al": 2.6, "Mg–P": 2.69}, "neighbours": {"Mg": "3 P (1 at 2.69 and 2 at 2.96 Å) and 6 Ru (2 at 2.81 and 4 at 2.92 Å)", "Ru1": "4 P at 2.35 Å, 4 Mg at 2.81 Å and 6 Ru (4 at 2.92 and 2 at 3.05 Å)", "Ru2": "2 P at 2.26 Å (85° apart), 2 Al at 2.60 Å, 4 Mg (2 at 2.92 and 2 at 3.05 Å) and 6 Ru at 2.92 to 3.05 Å", "Al": "8 Ru at 2.60 Å [cube]", "P": "6 Ru (4 at 2.26 and 2 at 2.35 Å) and 3 Mg (1 at 2.69 and 2 at 2.96 Å)"}, "shortest_distances_of_other_pairs_Å": {"Mg–Mg": 3.05, "Al–Al": 3.05, "Mg–Al": 3.58}, "lowest_mixture_of_other_formulas": [{"formula": "MgRuP", "space_group": "Pnma", "share_of_atoms": 0.6, "formation_energy_eV_per_atom": -0.694, "structure_is_from": "OQMD"}, {"formula": "RuAl", "space_group": "Pm-3m", "share_of_atoms": 0.2, "formation_energy_eV_per_atom": -0.712, "structure_is_from": "the Materials Project"}, {"formula": "Ru", "share_of_atoms": 0.2}], "energy_above_that_mixture_meV_per_atom": 33}, "notes_on_the_results": {"notes": ["Through its 3 P, Mg shares edges with 1 Mg and 2 Ru, and corners with 4 Mg (Mg–P–Mg 127°) and 14 Ru. Through its 4 P, Ru1 shares edges with 4 Mg and 6 Ru, and corners with 4 Mg and 8 Ru (Ru–P–Ru 133°). Through its 2 P, Ru2 shares edges with 2 Ru, and corners with 6 Mg and 6 Ru (Ru–P–Ru 85 to 143°). That count leaves out Al.", "The formation energy is relative to hcp Mg, hcp Ru, fcc Al and black P (measured enthalpies usually start from red P or else from white P, which lies higher).", "No lower state came from starting with parallel or opposed spins."]}, "run_times": {"relaxation_and_ground_state": ["The learned potential PET-MAD, first guess at the structure, which DFT may not use (20 atoms): 15 s on 4 vCPUs (AMD EPYC).", "r²SCAN single point, 5 runs (20 atoms): from 12 s (108 k-points, light settings) to 44 s (108 k-points, spin-polarised, light settings) on 4 vCPUs (Intel Xeon), summing to 2.6 min.", "r²SCAN single point, 6 runs: from 7 s (20 atoms, 108 k-points, spin-polarised, light settings) to 28 s (40 atoms, 54 k-points, spin-polarised, light settings) on 16 vCPUs, summing to 99 s.", "r²SCAN relaxation (20 atoms, 144 k-points, 5 steps): 25 s on 16 vCPUs (Intel Xeon).", "r²SCAN single point with band energies (20 atoms, 144 k-points, bands at 108 k-points): 16 s on 16 vCPUs (Intel Xeon).", "Together these used 49 vCPU-minutes."]}}